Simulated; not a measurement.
{"property": "how strain changes a point defect's energies", "host": "B2 NiAl", "formula": "NiAl", "defect": "Cu on a site of Al", "symbol": "Cu_Al", "method": "Plane-wave PAW DFT, in a supercell of 128 sites with 6×6×6 k-points, Methfessel–Paxton smearing of 0.2 eV and the defect's own symmetry, at 0 K and without vibrations, dispersion or spin–orbit coupling. It started on that site and was rattled and relaxed, and no other site was searched. PBEsol relaxed the atoms to 0.005 eV/Å without strain, and to 0.01 at each strain of the series. r²SCAN and RPBE each moved the atoms again, without strain. Each method has its own lattice and elastic constants, and its cutoff's middle is 390 eV in PBEsol, 570 eV in r²SCAN and 390 eV in RPBE. Each relaxed cell was searched for lower electronic states of that symmetry. A strained one starts from the unstrained structure and magnetic order, so another form may come lower under strain. Dipoles come from the stress less the perfect supercell's, averaged over the defect's own symmetry.", "known_error": "On about 4×4×4 k-points the main method (PBEsol, or RPBE in Fe, Co and Ni) missed 63 measured volumes of solutes and vacancies in elemental metals by just over 25% of their mean size on average, with every clear sign right, which narrowly fails a mark that was set beforehand. It was worst in iron and for both vacancies that were checked, whose contractions came out about twice the measured ones. No compound was checked. The series' departures from straight lines depend on the k-mesh, and are unsure.", "definitions": "Strain and stress are positive in tension. The conventional cell's a lies along x and its b in the plane of x and y, and tensors are listed as xx, yy, zz, yz, xz and xy. The elastic dipole is minus the formation energy's slope in the strain, with the atoms' chemical potentials fixed. The relaxation volume is that energy's slope in the pressure, where 1 Å³ is 6.24 meV/GPa. It's the crystal's change of volume at a fixed number of sites. An atom's listed neighbours are only its nearest, and may leave out bonds that are over about a tenth longer. Under biaxial strain the crystal is a film on the named plane with a free face, and under uniaxial stress a bar along the named direction with free sides, both by linear elasticity.", "notes": [], "host_crystal": {"space_group": "Pm-3m", "a_b_c_Å": {"PBEsol": [2.862, 2.862, 2.862], "r²SCAN": [2.864, 2.864, 2.864], "RPBE": [2.916, 2.916, 2.916]}, "volume_per_atom_Å3": {"PBEsol": 11.72, "r²SCAN": 11.74, "RPBE": 12.4}, "bulk_modulus_GPa": {"PBEsol": 173, "r²SCAN": 176, "RPBE": 149}, "elastic_constants_in_PBEsol_GPa": {"C11": 225, "C12": 147, "C44": 128}}, "structure_in_PBEsol": {"point_group_within_0.04_Å": "m-3m", "in_words": "One Cu has 8 Ni at 2.51 Å, and lies on a site of Al, which in the perfect crystal has 8 neighbours at a mean 2.48 Å.", "nearest_atoms_Å": ["Cu 0.00 0.00 0.00", "Ni -1.45 -1.45 -1.45", "Ni -1.45 -1.45 1.45", "Ni 1.45 -1.45 -1.45", "Ni 1.45 -1.45 1.45", "Ni -1.45 1.45 -1.45", "Ni 1.45 1.45 -1.45", "Ni -1.45 1.45 1.45", "Ni 1.45 1.45 1.45"]}, "Bader_charges_and_volumes_in_PBEsol": "Cu -0.15 e and 11.8 Å³; the perfect host's Al +1.74 e and 6.2 Å³; the perfect host's Ni -1.74 e and 17.2 Å³", "elastic_dipole_eV": {"PBEsol": [-2.2, -2.2, -2.2, 0.0, 0.0, 0.0], "r²SCAN": [-2.1, -2.1, -2.1, 0.0, 0.0, 0.0], "RPBE": [-1.3, -1.3, -1.3, 0.0, 0.0, 0.0]}, "relaxation_volume_Å3": {"PBEsol": -2.0, "r²SCAN": -1.9, "RPBE": -1.4}, "slopes_of_the_formation_energy": {"meV_per_%_of_biaxial_strain": {"(0 0 1)": {"PBEsol": 15, "r²SCAN": 15, "RPBE": 9}}, "meV_per_%_of_strain_under_uniaxial_stress": {"[1 0 0]": {"PBEsol": 5, "r²SCAN": 5, "RPBE": 3}}}, "agreement_of_the_methods": "Each of the defect's volumes and slopes has 3 methods. Of the 2 that aren't close to zero, they agree on every sign, and their range is a median 35% of the largest size.", "series_in_PBEsol": {"hydrostatic_pressure": {"volume_change_%": [-1.5, 0.0, 1.5], "pressure_GPa": [2.68, 0.0, -2.5], "defect": {"change_in_formation_energy_meV": [-34, 0, 32], "mean_distance_from_Cu_to_its_8_nearest_Ni_Å": [2.494, 2.506, 2.519]}}, "biaxial_strain_on_(0 0 1)": {"strain_%": [-2.0, -1.0, 0.0, 1.0, 2.0], "stress_GPa": [-3.42, -1.75, 0.0, 1.86, 3.87], "volume_change_per_unit_strain": 0.69, "defect": {"change_in_formation_energy_meV": [-67, -24, 0, 7, 0], "mean_distance_from_Cu_to_its_8_nearest_Ni_Å": [2.496, 2.501, 2.506, 2.514, 2.523]}}, "uniaxial_stress_along_[1 0 0]": {"strain_%": [-1.0, 0.0, 1.0], "stress_GPa": [-1.16, 0.0, 1.02], "volume_change_per_unit_strain": 0.21, "defect": {"change_in_formation_energy_meV": [-8, 0, 2], "mean_distance_from_Cu_to_its_8_nearest_Ni_Å": [2.505, 2.506, 2.509]}}}, "run_times": ["PBEsol relaxation, in the DFT code (128 atoms): 38 s on 32 vCPUs (AMD EPYC).", "PBEsol relaxation and search for lower states of the perfect supercell, in the DFT code (128 atoms): 56 s on 32 vCPUs (AMD EPYC).", "PBEsol relaxation and search for lower states, in the DFT code (128 atoms): 155 s on 32 vCPUs (AMD EPYC).", "PBEsol relaxations and searches for lower states under strain of the perfect supercell, in the DFT code, 3 runs (128 atoms): 116 to 393 s each on 32 vCPUs (AMD EPYC).", "PBEsol relaxations and searches for lower states under strain, in the DFT code, 3 runs (128 atoms): 329 to 700 s each on 32 vCPUs (AMD EPYC, Intel Xeon).", "r²SCAN relaxation and search for lower states of the perfect supercell, in the DFT code (128 atoms): 123 s on 32 vCPUs (AMD EPYC).", "r²SCAN relaxation and search for lower states, in the DFT code (128 atoms): 385 s on 32 vCPUs (AMD EPYC).", "RPBE relaxation and search for lower states of the perfect supercell, in the DFT code (128 atoms): 76 s on 32 vCPUs (AMD EPYC).", "RPBE relaxation and search for lower states, in the DFT code (128 atoms): 196 s on 32 vCPUs (AMD EPYC)."]}